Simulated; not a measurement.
{"formula": "C12H12BrIO2", "space_group": "P-1", "property": "spin–orbit splittings at the band edges", "method": {"name": "r²SCAN with spin–orbit coupling", "program": "dft", "known_error": "In our tests on 11 semiconductors with no atom heavier than tellurium, r²SCAN's split-off energies were typically 5% under the measured ones (in Carrier and Wei, arXiv:cond-mat/0403409), while its gaps are usually too narrow, and its spin splittings have had only one test against measurement (Sakano et al., arXiv:1205.3005)."}, "notes": ["The bands, and so the gap, were made self-consistent with spin–orbit coupling, with no atom moved.", "The crystal has an inversion, which with time reversal keeps every level twofold, so no band's spins are split.", "Coordinates of k are in the reciprocal axes of the conventional cell.", "The remaining notes are on the crystal's structure and ground state.", "In a crystal of molecules, the gap in r²SCAN+rVV10 was typically 35 to 45% narrower than by G₀W₀ in our tests.", "With spin–orbit coupling a gap in r²SCAN+rVV10 is usually too narrow, so it needn't be nearer the real one than the gap without."], "structure": {"cell": {"a": 7.779, "b": 8.811, "c": 10.703, "alpha": 104.25, "beta": 109.77, "gamma": 101.25}, "sites": [["C", "2i", 0.0063, 0.2395, 0.1877], ["C", "2i", 0.0181, 0.3095, 0.4288], ["C", "2i", 0.0412, 0.325, 0.6605], ["C", "2i", 0.0471, 0.8466, 0.3475], ["C", "2i", 0.0901, 0.2083, 0.0925], ["C", "2i", 0.1174, 0.2892, 0.3325], ["C", "2i", 0.2016, 0.4287, 0.8014], ["C", "2i", 0.2082, 0.8865, 0.3027], ["C", "2i", 0.2485, 0.9429, 0.4557], ["C", "2i", 0.2859, 0.2291, 0.1439], ["C", "2i", 0.3149, 0.3142, 0.3818], ["C", "2i", 0.4012, 0.2854, 0.2876], ["H", "2i", 0.0046, 0.167, 0.9801], ["H", "2i", 0.0559, 0.0862, 0.6782], ["H", "2i", 0.0696, 0.6154, 0.3688], ["H", "2i", 0.1465, 0.7781, 0.8495], ["H", "2i", 0.1467, 0.443, 0.8836], ["H", "2i", 0.2109, 0.9772, 0.2508], ["H", "2i", 0.2615, 0.5498, 0.799], ["H", "2i", 0.2831, 0.0735, 0.5086], ["H", "2i", 0.3146, 0.3708, 0.8277], ["H", "2i", 0.3212, 0.878, 0.5197], ["H", "2i", 0.4014, 0.3544, 0.4942], ["H", "2i", 0.446, 0.6968, 0.6751], ["O", "2i", 0.1263, 0.3125, 0.5571], ["O", "2i", 0.1443, 0.6811, 0.6066], ["I", "2i", 0.3194, 0.7043, 0.215], ["Br", "2i", 0.397, 0.1717, 0.0134]], "relaxed_in": "r²SCAN+rVV10", "starting_structure": "a measured one from the Crystallography Open Database"}, "values": {"r²SCAN_gap_without_the_coupling_eV": 3.63, "r²SCAN_gap_with_the_coupling_eV": 3.49, "valence_top_at": "zone-boundary point k = (0.5, −0.5, 0)", "conduction_bottom_at": "near k = (0.17, 0.17, −0.42)", "valence_spin_splitting_meV": 0, "valence_spin_splitting_coefficient_α_eV_Å": 0, "conduction_spin_splitting_meV": 0, "conduction_spin_splitting_coefficient_α_eV_Å": 0}, "ground_state": {"method": "r²SCAN+rVV10", "program": "dft", "energy_above_hull_meV_per_atom": 215, "magnetic_order": "none"}, "notes_on_the_results": {"notes": ["Without the coupling, neither edge is a threefold level that lies clear of the other bands, so no split-off energy is given."]}, "run_times": {"this_property": ["r²SCAN single point, 2 runs (56 atoms): 5 s (18 k-points) and 13 s (72 k-points) on 16 vCPUs (AMD EPYC).", "r²SCAN single point with band energies, 3 runs (56 atoms, 18 k-points): from 10 s (bands at 40 k-points) to 63 s (bands at 84 k-points) on 16 vCPUs, summing to 89 s.", "r²SCAN+SOC single point with band energies (56 atoms, 18 k-points, with a search for the band edges over many further k-points): 18 s on 16 vCPUs (AMD EPYC).", "Together these used 33 vCPU-minutes."]}}